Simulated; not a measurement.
{"formula": "InAlWO6", "space_group": "P-31c", "property": "band gap", "method": {"name": "HSE06, without phonons or spin–orbit coupling, but for the values that name the coupling", "program": "dft"}, "notes": ["HSE06's band edges were sought on its k-mesh, at points where the ground state's bands lie at or near their edges, and where its own levels pointed to a narrower gap. So a place that symmetry doesn't fix is usually taken from those bands, and is only rough.", "The change that spin–orbit coupling makes to the gap is from HSE06 made self-consistent with it.", "Coordinates of k are in the reciprocal axes of the conventional cell."], "values": {"band_gap_eV": 4.05, "gap_type": "indirect", "valence_top_at": "near k = (0.25, 0, 0)", "conduction_bottom_at": "near k = (0.33, 0.33, 0.39)", "least_direct_gap_eV": 4.31, "least_direct_gap_at": "near k = (0.29, 0.29, 0.48)", "band_gap_with_spin_orbit_eV": 4.04, "least_direct_gap_with_spin_orbit_eV": 4.29}, "structure": {"cell": {"a": 4.982, "c": 9.185}, "sites": [["In", "2b", 0, 0, 0], ["Al", "2c", "1/3", "2/3", 0.25], ["W", "2d", "2/3", "1/3", 0.25], ["O", "12i", 0.0027, 0.36, 0.1375]], "relaxed_in": "r²SCAN", "starting_structure": "a calculated one from the Alexandria database"}, "ground_state": {"method": "r²SCAN", "program": "dft", "energy_above_hull_meV_per_atom": 12, "band_gap_eV": 3.06, "band_gap_with_spin_orbit_eV": 3.04, "magnetic_order": "none"}, "notes_on_the_results": {"on_the_method": {"known_error": "In our tests on 35 oxides of early transition metals to which it gave over 4 eV, HSE06's gap was always wider than the measured one, mostly an edge of absorption, by 1.0 eV on average."}}, "run_times": {"this_property": ["HSE06 single point with band energies, 2 runs (18 atoms, 32 k-points): 16 s (bands at 3 k-points) and 22 s (bands at 2 k-points) on 16 vCPUs (AMD EPYC).", "HSE06+SOC single point with band energies (18 atoms, 32 k-points, bands at 2 k-points): 2.5 min on 16 vCPUs (AMD EPYC).", "Together these used 50 vCPU-minutes."]}}